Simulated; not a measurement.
{"formula": "Na3Br2Cl", "space_group": "Immm", "property": "orbital make-up of the electronic states", "method": {"name": "r²SCAN+rVV10, with Löwdin's projections of the states", "program": "our DFT code", "known_error": "In our tests on 61 crystals, our DFT code and VASP agreed within 0.05 eV on a centre and 1 point on a share nine times in ten, but another choice of orbitals often changes a share by 10 to 60% of itself, and typically moves a centre by 0.1 eV, or by 0.3 for an early metal's d and 0.7 for a metal's p."}, "notes": ["Our DFT code projects the states on free atoms' orbitals, made orthogonal by Löwdin's method, and our own script averages over energy, so counts and shares are approximate.", "A shell's centre is the mean energy of the middle 80% of its filled states, over all its element's atoms, and its marks are the means around their 10% and 90% points. Its count includes its share of the bonds, so a formally empty shell has one too.", "Energies are from the valence-band top, and states are counted down to −17 eV. A shell may have gaps between its marks, so its centre is a mean and needn't be a level. Weight in a distant band can pull a mark far out, and the centre too.", "The shares of the highest filled and the lowest empty state are means over any states that are degenerate with them. Those within 0.3 eV can differ, since a flatter band nearby can outweigh that state.", "These states are calculated without spin–orbit coupling, which would split Br 4p.", "The remaining notes are on the crystal's structure and ground state.", "The gap of a halide in r²SCAN+rVV10 is typically 25 to 35% too narrow, by our tests."], "caution": "Some of these results are doubtful; see the notes after them.", "values": {"filled_shells": {"Br 4p": {"electrons_per_atom": 5.7, "centre_eV": -0.86, "lower_mark_eV": -1.9, "upper_mark_eV": -0.3}, "Cl 3p": {"electrons_per_atom": 5.8, "centre_eV": -1.38, "lower_mark_eV": -2.0, "upper_mark_eV": -0.6}}, "shares_within_0.3_eV_of_the_valence_band_top_percent": {"Br 4p": 91, "Cl 3p": 8, "the rest": 1}, "shares_within_0.3_eV_of_the_conduction_band_bottom_percent": {"Br 4p": 2, "Cl 3p": 1, "the rest": 98}, "shares_of_the_highest_filled_state_percent": {"Br 4p": 95, "Cl 3p": 5}, "shares_of_the_lowest_empty_state_percent": {"the rest": 100}}, "structure": {"cell": {"a": 4.09, "b": 5.802, "c": 12.287}, "sites": [["Na", "2a", 0, 0, 0], ["Na", "4i", 0, 0, 0.3425], ["Br", "4j", 0.5, 0, 0.1678], ["Cl", "2d", 0.5, 0, 0.5]], "relaxed_in": "r²SCAN+rVV10", "starting_structure": "a calculated one from the Alexandria database"}, "ground_state": {"method": "r²SCAN+rVV10", "program": "our DFT code", "energy_above_hull_meV_per_atom": 6, "magnetic_order": "none"}, "notes_on_the_results": {"notes": ["The rest of the states lies in shells that aren't named, such as most elements' outer s, or in no orbital, as between the atoms. At the conduction-band bottom it is so large that the named shells are a poor description. Most metals' empty p shells aren't projected on, so their neighbours' counts and shares take in part of that weight."]}, "run_times": {"this_property": ["Our DFT code, r²SCAN+rVV10 single point with density of states (6 atoms, 7×7×7 k-mesh, 14×14×14 k-mesh for the density of states): 16 s on 16 vCPUs (Intel Xeon)."]}}